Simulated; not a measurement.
{"formula": "Ni2GeO4", "space_group": "Fd-3m", "property": "electronic permittivity and Born charges", "method": {"name": "HSE06 perturbation theory, with the ions held, on the structure from r²SCAN+U (U = 2.4 eV on Ni), in its magnetic order and averaged over that order's domains", "program": "dft", "known_error": "In our tests of HSE06 on 15 magnetic insulators, beside four in which it gave no value or didn't finish, the electronic permittivity was typically 6% from the measured one, and no crystal's mean error was much over 10%, except in two compounds of Eu, whose values were 20 and 51% too high."}, "notes": ["The structure's stability wasn't tested in HSE06.", "The remaining notes are on the crystal's structure and ground state.", "In our tests on oxides of divalent Mn or Ni, the gap in r²SCAN with a U was mostly too narrow, by up to 1.8 eV.", "r²SCAN+U can choose the wrong magnetic order, or give one to a crystal that really has none."], "caution": "Some of these results are doubtful; see the notes after them.", "values": {"electronic_permittivity": null, "refractive_index": null, "principal_refractive_indices": null, "birefringence": null, "reflectance_below_the_gap": null, "electronic_polarisability_Å3_per_formula_unit": null, "electronic_permittivity_tensor": null, "born_charges_e": null}, "structure": {"origin_choice": 2, "cell": {"a": 8.239}, "sites": [["Ni", "16c", 0, 0, 0], ["Ge", "8b", 0.375, 0.375, 0.375], ["O", "32e", 0.2503, 0.2503, 0.2503]], "relaxed_in": "r²SCAN+U (U = 2.4 eV on Ni)", "starting_structure": "a calculated one from the Materials Project"}, "ground_state": {"method": "r²SCAN+U", "program": "dft", "energy_above_hull_meV_per_atom": 0, "magnetic_order": "antiferromagnetic"}, "notes_on_the_results": {"notes": ["The numbers that follow are only as calculated, and are too unsure to count as results. The response to a field didn't converge with the k-points of our usual mesh, and a run on a finer one gave no result.", "Electronic permittivity ε∞, with the ions held: 4.11. Well below the gap and above the vibrations, the mean gives a refractive index of 2.027.", "Born charges in e, as means over directions: Ni +2.15, Ge +3.61, O −1.98 (principal values −2.68, −1.62 and −1.62).", "The remaining notes are on the crystal's structure and ground state.", "Learned potentials relaxed some other structures of this formula and put them higher, and DFT didn't calculate them, so one may still be lower."]}, "run_times": {"this_property": ["HSE06 single point (28 atoms, 3×3×3 k-mesh, spin-polarised): 4.3 min on 16 vCPUs (AMD EPYC).", "HSE06 DFPT permittivity and Born charges with their ground state (28 atoms, 3×3×3 k-mesh, spin-polarised): 56 min on 16 vCPUs (AMD EPYC).", "HSE06 DFPT permittivity and Born charges with their ground state, unfinished (28 atoms, 64 k-points, spin-polarised): 7.2 h on 16 vCPUs (AMD EPYC).", "Together these used 131 vCPU-hours."]}}